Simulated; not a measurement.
{"formula": "K4Tl3MnO8", "space_group": "C2/m", "property": "magnetic ground state among collinear orders", "method": {"name": "r²SCAN", "program": "dft", "known_error": "On insulators without a U in our tests, it told rightly whether a magnet has a net moment or is an antiferromagnet in 124 of 135, missed measured ordered moments by 0.4 μB on average, and gave an order to 9 of 22 that really have none. Its competing phases and elements may have used any of our builds. Put on one zero, their energies agreed within 0.13 meV per atom in nine of ten, but about one magnetic run in fifty ended in another state."}, "notes": ["The moments are spins alone, and a site's is that within a sphere whose radius is about 0.4 of its atom's shortest bond.", "The values with spin–orbit coupling rest on a further run, with no atom moved and the spins started along c. All the others leave it out."], "caution": "Some of these results are doubtful; see the notes after them.", "structure": {"cell": {"a": 11.483, "b": 6.892, "c": 7.232, "beta": 122.95}, "sites": [["K", "2a", 0, 0, 0], ["K", "2b", 0, 0.5, 0], ["K", "4e", 0.25, 0.25, 0], ["Tl", "2c", 0, 0, 0.5], ["Tl", "4f", 0.25, 0.25, 0.5], ["Mn", "2d", 0, 0.5, 0.5], ["O", "4i", 0.2319, 0, 0.6984], ["O", "4i", 0.3004, 0, 0.3202], ["O", "8j", 0.0194, 0.2601, 0.3098]], "relaxed_in": "r²SCAN", "starting_structure": "a calculated one from the Alexandria database"}, "values": {"magnetic_order": "antiferromagnetic", "kind_of_order_is_decided_in_this_method": false, "net_moment_μB_per_formula_unit": 0.0, "site_moments_μB": {"Mn": [3.32, -3.32]}, "with_spin_orbit": {"sizes_of_spin_moments_μB": {"Mn": 3.32}}, "without_it_on_the_same_k_points": {"sizes_of_spin_moments_μB": {"Mn": 3.32}}, "list_of_orders": [{"order": "the ground state's order (spins opposed in half of the Mn–Mn pairs at 6.70 Å, half at 7.21 Å and all at 7.23 Å)", "energy_meV_per_magnetic_atom": -1.0}, {"order": "spins opposed in half of the Mn–Mn pairs at 6.70 Å, half at 7.21 Å and none at 7.23 Å", "energy_meV_per_magnetic_atom": -0.8}, {"order": "parallel spins", "energy_meV_per_magnetic_atom": 0}, {"order": "spins opposed in none of the Mn–Mn pairs at 6.70 Å, all at 7.21 Å and all at 7.23 Å", "energy_meV_per_magnetic_atom": 0.1}, {"order": "spins opposed in all of the Mn–Mn pairs at 6.70 Å, all at 7.21 Å and none at 7.23 Å", "energy_meV_per_magnetic_atom": 0.4}]}, "ground_state": {"method": "r²SCAN", "program": "dft", "energy_above_hull_meV_per_atom": 109}, "notes_on_the_results": {"notes": ["By their coarse meshes of k-points, the list's energies can be several meV off.", "The magnetic order is undecided, since the lowest states are too close to rank with confidence. One of them has a net moment of 4.0 μB per formula unit, and the values are for another. Spins are opposed in half of the Mn–Mn pairs at 6.70 Å and in all at 6.89 Å. The spins form alternating (1 1 −1) layers, 5.0 Å apart. With its spins parallel, the net moment is 4.00 μB per formula unit, which counts the spin outside the spheres too.", "This is the lowest state found from six collinear starts. The list's distances and energies, per Mn, are from rougher runs with fewer k-points, on the structure relaxed from parallel spins. With the full k-points, and relaxed only where that promised a gain, this state lies 1.0 meV per Mn below parallel spins. Relaxing this order promised next to no gain, so its structure is the one to which the parallel start relaxed. The gap depends on the order: in r²SCAN and on the same k-points, another state, with a net moment of 4.0 μB per formula unit, has a gap that is 0.21 eV narrower. The list leaves out further states, from +0.4 up.", "Without a U, the gap in r²SCAN of a compound with moments on an open d shell can be several times too narrow."]}}